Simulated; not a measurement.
{"formula": "MnPtAuZn", "space_group": "P4mm", "property": "relaxed structure and formation energy", "method": {"name": "r²SCAN", "program": "dft", "known_error": "On magnetic metals in our tests, it missed measured formation enthalpies by 0.08 eV per atom and volumes by 2% on average. Its competing phases and elements may have used any of our builds. Put on one zero, their energies agreed within 0.13 meV per atom in nine of ten, but about one magnetic run in fifty ended in another state."}, "notes": ["A learned potential took the relaxation's first steps, and DFT finished it. No distortion of lower symmetry was looked for, except any that an order of spins or orbitals brings, so the crystal may be unstable against one.", "The values with spin–orbit coupling rest on a further run, with no atom moved and the spins started along c. All the others leave it out.", "The hull is built from a list of measured and predicted phases of these elements, in the same method. Most of those were relaxed by a learned potential and then loosely by DFT, which in a few left the potential's cell as it was.", "In our tests the cohesive energies of 22 transition metals missed by 0.4 eV per atom on average, and a compound carries its elements' errors in proportion.", "The states at the Fermi level are averaged over about 0.1 eV.", "Our list of phases has no other structure of this formula, so none was compared.", "r²SCAN can give a metal moments that are too large, or that the real one lacks, and can choose the wrong order."], "values": {"formation_energy_eV_per_atom": -0.49, "energy_above_hull_meV_per_atom": 8, "cohesive_energy_eV_per_atom": 3.94, "band_gap_eV": 0.0, "states_at_fermi_level_per_eV_per_atom": 0.27, "unenhanced_sommerfeld_coefficient_mJ_per_K2_per_mol_of_atoms": 0.63, "density_g_per_cm3": 14.02, "volume_Å3_per_atom": 15.18, "magnetic_order": "antiferromagnetic", "kind_of_order_is_decided_in_this_method": true, "net_moment_μB_per_formula_unit": 0.0, "formation_energy_with_spin_orbit_eV_per_atom": -0.482, "band_gap_with_spin_orbit_eV": 0.0, "states_at_fermi_level_with_spin_orbit_per_eV_per_atom": 0.27, "dimensions_of_bonding": 3, "is_polar": true, "nearest_neighbours_Å": {"Pt–Zn": 2.66, "Mn–Pt": 2.69, "Au–Zn": 2.78}, "neighbours": {"Mn": "4 Pt at 2.69 Å, 4 Au at 2.83 Å and 4 Mn at 2.87 Å [cuboctahedron]", "Pt": "4 Zn at 2.66 Å, 4 Mn at 2.69 Å and 4 Pt at 2.87 Å [cuboctahedron]", "Au": "4 Zn at 2.78 Å, 4 Mn at 2.83 Å and 4 Au at 2.87 Å [cuboctahedron]", "Zn": "4 Pt at 2.66 Å, 4 Au at 2.78 Å and 4 Zn at 2.87 Å [cuboctahedron]"}, "shortest_distances_of_other_pairs_Å": {"Mn–Zn": 3.49, "Pt–Au": 3.63}, "lowest_mixture_of_other_formulas": [{"formula": "Mn2Au3", "space_group": "I4/mmm", "share_of_atoms": 0.417, "formation_energy_eV_per_atom": -0.326, "structure_is_from": "Alexandria"}, {"formula": "Pt7Zn12", "space_group": "Pbam", "share_of_atoms": 0.317, "formation_energy_eV_per_atom": -0.542, "structure_is_from": "the Materials Project"}, {"formula": "MnPt2Zn", "space_group": "I4/mmm", "share_of_atoms": 0.2, "formation_energy_eV_per_atom": -0.699, "structure_is_from": "the Materials Project"}, {"formula": "MnPt", "space_group": "P4/mmm", "share_of_atoms": 0.067, "formation_energy_eV_per_atom": -0.76, "structure_is_from": "the Materials Project"}], "energy_above_that_mixture_meV_per_atom": 8}, "structure": {"cell": {"a": 2.87, "c": 7.367}, "sites": [["Mn", "1a", 0, 0, 0], ["Pt", "1b", 0.5, 0.5, 0.2397], ["Au", "1b", 0.5, 0.5, 0.7324], ["Zn", "1a", 0, 0, 0.4741]], "relaxed_in": "r²SCAN", "before_relaxation": {"source": "a calculated one from the Alexandria database", "space_group": "P4mm", "cell": {"a": 2.941, "c": 7.204}, "sites": [["Mn", "1a", 0, 0, 0], ["Pt", "1b", 0.5, 0.5, 0.2408], ["Au", "1b", 0.5, 0.5, 0.7371], ["Zn", "1a", 0, 0, 0.4769]]}}, "notes_on_the_results": {"notes": ["The formation energy is relative to antiferromagnetic δ-Mn (lower in r²SCAN than its usual form), fcc Pt, fcc Au and hcp Zn.", "Its electrons could fill whole bands, but these overlap the next by at least 1.90 eV."]}, "run_times": {"relaxation_and_ground_state": ["The learned potential PET-OMat, first guess at the structure, which DFT may not use (4 atoms): 9 s on 4 vCPUs (AMD EPYC).", "r²SCAN single point, 11 runs (spin-polarised): from 7 s (4 atoms, 144 k-points) to 33 s (8 atoms, 800 k-points) on 4 vCPUs (AMD EPYC), summing to 3.4 min.", "r²SCAN single point, 2 runs (16 atoms, 192 k-points, spin-polarised, light settings): 20 to 21 s each on 16 vCPUs (AMD EPYC).", "r²SCAN relaxation (4 atoms, 588 k-points, spin-polarised, 5 steps): 18 s on 4 vCPUs (AMD EPYC).", "r²SCAN relaxation, 3 runs (spin-polarised, 6 steps): from 21 s (8 atoms, 300 k-points) to 29 s (4 atoms, 3,468 k-points) on 16 vCPUs (AMD EPYC), summing to 78 s.", "r²SCAN single point with band energies (8 atoms, 800 k-points, bands at 172 k-points, spin-polarised): 27 s on 16 vCPUs (AMD EPYC).", "r²SCAN single point with density of states (8 atoms, 147 k-points, 1,176-point k-mesh for the density of states, spin-polarised): 13 s on 16 vCPUs (AMD EPYC).", "r²SCAN+SOC single point with density of states (8 atoms, 147 k-points, 1,176-point k-mesh for the density of states): 24 s on 16 vCPUs (AMD EPYC).", "Together these used 64 vCPU-minutes."]}}